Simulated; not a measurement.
{"formula": "Na2Pb2MgO6", "space_group": "C2/m", "property": "relaxed structure and formation energy", "method": {"name": "r²SCAN", "program": "dft", "known_error": "On oxides and halides in our tests, it missed measured formation enthalpies by 0.07 eV per atom and volumes by 1% on average. Its competing phases and elements may have used any of our builds. Put on one zero, their energies agreed within 0.13 meV per atom in nine of ten, but about one magnetic run in fifty ended in another state."}, "notes": ["A learned potential took the relaxation's first steps, and DFT finished it. No distortion of lower symmetry was looked for, except any that an order of spins or orbitals brings, so the crystal may be unstable against one.", "The values with spin–orbit coupling rest on a further run, with no atom moved. All the others leave it out. In our tests on four compounds of Pb, formation energies lay 0.12 eV per atom below measured enthalpies on average without the coupling, and 0.03 below with it.", "The hull is built from a list of measured and predicted phases of these elements, in the same method. Most of those were relaxed by a learned potential and then loosely by DFT, which in a few left the potential's cell as it was.", "Without spin–orbit coupling, which lowers free atoms of Tl, Pb, Bi and Po, the cohesive energy is too high.", "A label such as O1 counts that element's sites, in the structure's order.", "The formation energy is relative to bcc Na, fcc Pb, hcp Mg and O₂ molecules.", "Our list of phases has no other structure of this formula, so none was compared.", "The gap in r²SCAN is typically 20 to 30% too narrow, by our tests."], "values": {"formation_energy_eV_per_atom": -1.589, "energy_above_hull_meV_per_atom": 41, "cohesive_energy_eV_per_atom": 4.0, "band_gap_eV": 1.89, "gap_is_direct": false, "least_direct_gap_eV": 2.03, "density_g_per_cm3": 6.4, "volume_Å3_per_atom": 13.7, "magnetic_order": "none", "formation_energy_with_spin_orbit_eV_per_atom": -1.545, "band_gap_with_spin_orbit_eV": 1.9, "least_direct_gap_with_spin_orbit_eV": 2.02, "dimensions_of_bonding": 3, "is_polar": false, "nearest_neighbours_Å": {"Mg–O": 2.07, "Pb–O": 2.18, "Na–O": 2.4}, "neighbours": {"Na": "6 O (2 at 2.40, 2 at 2.47 and 2 at 2.52 Å) [NaO₆ octahedron, angles 80 to 102°]", "Pb": "6 O (2 at 2.18, 2 at 2.19 and 2 at 2.22 Å) [PbO₆ octahedron, angles 82 to 99°]", "Mg": "6 O (2 at 2.07 and 4 at 2.20 Å) [MgO₆ octahedron, angles 83 to 97°]", "O1": "1 Mg at 2.07 Å, 2 Pb at 2.19 Å and 2 Na at 2.47 Å", "O2": "2 Pb at 2.18 and 2.22 Å, 1 Mg at 2.20 Å and 2 Na at 2.40 and 2.52 Å"}, "shortest_distances_of_other_pairs_Å": {"Na–Na": 3.16, "Pb–Pb": 3.21, "Pb–Mg": 3.22, "Na–Mg": 3.3, "Na–Pb": 3.36}, "lowest_mixture_of_other_formulas": [{"formula": "Na2PbO3", "space_group": "C2/c", "share_of_atoms": 0.545, "formation_energy_eV_per_atom": -1.494, "structure_is_from": "the Materials Project"}, {"formula": "PbMgO3", "space_group": "R3c", "share_of_atoms": 0.455, "formation_energy_eV_per_atom": -1.792, "structure_is_from": "Alexandria"}], "energy_above_that_mixture_meV_per_atom": 41}, "structure": {"cell": {"a": 5.586, "b": 9.742, "c": 5.806, "beta": 107.53}, "sites": [["Na", "4g", 0, 0.162, 0], ["Pb", "4h", 0, 0.3354, 0.5], ["Mg", "2c", 0, 0, 0.5], ["O", "4i", 0.2537, 0, 0.3045], ["O", "8j", 0.2257, 0.1697, 0.7074]], "relaxed_in": "r²SCAN", "before_relaxation": {"source": "a calculated one from the Alexandria database", "space_group": "C2/m", "cell": {"a": 5.663, "b": 9.866, "c": 5.925, "beta": 107.55}, "sites": [["Na", "4g", 0, 0.1628, 0], ["Pb", "4h", 0, 0.3353, 0.5], ["Mg", "2c", 0, 0, 0.5], ["O", "4i", 0.253, 0, 0.3057], ["O", "8j", 0.2253, 0.1696, 0.7072]]}}, "notes_on_the_results": {"notes": ["Through its 6 O, Na shares edges with 3 Na, 4 Pb and 2 Mg, and corners with 4 Pb and 2 Mg. Through its 6 O, Pb shares edges with 4 Na, 3 Pb and 3 Mg, and corners with 4 Na. Through its 6 O, Mg shares edges with 4 Na and 6 Pb, and corners with 4 Na.", "No moments survive from a start with parallel spins.", "The band gap is indirect, from a point near k = (0.2, 1, −0.14) to Γ. The least direct gap lies at Γ. Here k is in the reciprocal axes of the conventional cell."]}, "run_times": {"relaxation_and_ground_state": ["The learned potential PET-MAD, first guess at the structure, which DFT may not use (11 atoms): 17 s on 4 vCPUs (AMD EPYC).", "r²SCAN single point, 3 runs (11 atoms): from 8 s (36 k-points) to 24 s (294 k-points) on 4 vCPUs (Intel Xeon), summing to 46 s.", "r²SCAN relaxation (11 atoms, 4×4×4 k-mesh, 5 steps): 19 s on 4 vCPUs (Intel Xeon).", "r²SCAN single point with band energies, 2 runs (11 atoms, 4×4×4 k-mesh): 14 s (bands at 30 k-points) and 21 s (bands at 111 k-points) on 4 vCPUs (Intel Xeon).", "r²SCAN+SOC single point with band energies (11 atoms, 36 k-points, bands at 12 k-points): 16 s on 16 vCPUs (Intel Xeon).", "Together these used 12 vCPU-minutes."]}}